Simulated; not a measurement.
{"material": "amorphous B₅₃Si₄₇ oxide", "nominal_atomic_percent": {"B": 19.38, "O": 63.44, "Si": 17.18}, "how_its_cells_were_made": "The learned potential PET-MAD-S 1.6 cooled 6 melts of about 101 atoms (starting temperature 4000 to 4500 K) at 110 to 120 K/ps, with its pressure corrected to DFT's, to 45% of their starting temperature, and then to 300 K in a few ps. VASP, in r²SCAN+rVV10 without spin, then relaxed each glass's atoms and volume at 0 K. Springs kept the hot anions from pairing. So fast a quench leaves more disorder than a real glass has, and the composition may really crystallise or unmix.", "cell": "Number 4 of 6. One cell's values scatter about the glass's.", "atoms_in_the_cell": {"B": 20, "O": 64, "Si": 17}, "structure": {"method": "A learned potential's quench, last relaxed in r²SCAN+rVV10 by our DFT code.", "cubic_cell_side_angstrom": 11.243, "positions_angstrom": {"B": [[9.73, 3.73, 7.96], [2.86, 7.17, 6.26], [2.71, 3.6, 10.35], [1.18, 5.66, 10.47], [3.75, 9.07, 7.35], [10.55, 5.95, 8.67], [5.92, 1.4, 6.56], [0.04, 1.61, 10.77], [10.32, 9.76, 0.47], [11.17, 6.76, 2.85], [6.23, 3.64, 5.59], [9.19, 7.97, 8.06], [1.87, 6.72, 1.23], [2.76, 9.8, 0.11], [6.85, 7.19, 8.46], [4.75, 10.65, 5.72], [0.71, 9.65, 9.74], [5.92, 10.21, 3.51], [10.73, 2.59, 4.0], [7.72, 3.65, 9.53]], "O": [[3.65, 2.96, 11.12], [6.83, 7.37, 9.82], [2.37, 3.12, 9.12], [5.71, 4.51, 6.49], [5.02, 0.36, 6.65], [6.92, 1.46, 7.49], [8.83, 3.21, 8.84], [10.48, 0.24, 6.84], [0.97, 2.11, 0.39], [4.06, 9.53, 6.08], [9.51, 3.14, 4.27], [7.93, 6.88, 3.32], [6.18, 6.85, 5.25], [10.88, 7.39, 4.02], [0.44, 1.34, 9.5], [11.05, 9.37, 1.56], [3.95, 10.34, 11.01], [10.21, 6.11, 2.15], [3.23, 6.72, 1.17], [1.25, 6.77, 2.44], [10.42, 2.91, 7.14], [4.24, 4.42, 2.05], [5.56, 0.43, 9.53], [9.07, 10.3, 0.62], [8.17, 0.4, 9.6], [2.96, 0.55, 9.04], [7.99, 7.41, 7.76], [5.23, 1.99, 1.72], [5.83, 2.33, 5.59], [5.34, 6.69, 2.74], [2.45, 9.65, 1.43], [1.32, 9.4, 3.76], [2.96, 7.97, 7.39], [0.14, 1.86, 4.94], [6.35, 10.91, 2.43], [6.76, 2.73, 9.75], [1.86, 7.31, 5.36], [0.68, 9.83, 8.39], [7.51, 1.17, 0.69], [8.2, 4.42, 2.32], [7.47, 1.97, 3.13], [3.78, 6.2, 6.07], [2.16, 4.76, 10.81], [1.9, 9.45, 10.34], [7.6, 4.93, 9.97], [10.77, 9.74, 10.42], [5.71, 6.75, 7.83], [4.27, 9.59, 8.48], [6.32, 8.93, 3.68], [10.24, 7.28, 8.64], [0.02, 9.11, 5.98], [9.37, 9.28, 7.73], [0.07, 2.77, 2.78], [2.69, 2.35, 2.29], [0.33, 5.44, 9.44], [0.93, 0.34, 2.35], [5.54, 5.8, 0.26], [1.09, 6.73, 0.08], [10.03, 1.38, 11.22], [9.88, 5.09, 7.86], [1.47, 1.61, 7.15], [5.16, 10.86, 4.44], [8.06, 6.51, 0.73], [7.12, 4.1, 4.66]], "Si": [[6.87, 1.23, 9.09], [1.85, 1.65, 8.71], [0.73, 8.31, 4.8], [1.12, 9.99, 2.29], [5.37, 6.09, 6.4], [1.18, 1.89, 1.99], [8.69, 0.46, 11.13], [6.97, 6.14, 10.84], [10.76, 9.95, 7.26], [11.21, 1.65, 6.54], [4.19, 10.86, 9.48], [8.08, 3.39, 3.57], [4.58, 5.92, 1.56], [6.6, 1.2, 2.01], [8.6, 5.99, 2.15], [6.43, 7.33, 3.74], [3.96, 2.94, 1.47]]}}, "density": {"method": "The volume that VASP's r²SCAN+rVV10 gave after the learned potential's quench.", "known_error": "It was 4% from the measured density (root mean square) in 45 oxide glasses and dense films.", "g_per_cm3": 2.01}, "thermal_conductivity": {"method": "Calculated by the harmonic theory of Allen and Feldman, in r²SCAN+rVV10 without spin, by our plane-wave PAW DFT code. That relaxed the cell's atoms again at its volume, to 0.003 eV/Å, and found its force constants by perturbation theory, at 500 eV and Γ. They were interpolated to 4×4×4 wavevectors, with the long-ranged forces of the Born charges. A mode's diffusivity sums its couplings to the others by the heat flux, and we gave that sum's delta function a Gaussian's standard deviation of 1.8 meV, which is four spacings of the lower half of the modes. The modes have Bose–Einstein statistics, and the structure is frozen at every temperature. Anharmonicity, the long free paths of sound waves, any electrons' heat and a film's interfaces are left out.", "known_error": "It usually reads low, and it failed its check on films. For about 55 bulk oxide glasses at room temperature, it gave a median 0.8 of the measured value, and 0.65 to 1.1 for eight in ten. About a quarter of those were measured as diffusivities, which we multiplied by our own heat capacities. For 19 oxide and nitride films the median was 0.8 too, but that range was 0.5 to 1.6, and it predicted the changes between one laboratory's films no better than assuming none. In–Zn and In–Ga–Zn oxides read 0.45 to 0.75, and no oxide of Hf or Zr could be checked. Other temperatures are nearly unchecked, and the cold values can be much lower still, as Si₃N₄'s was at 100 K.", "at_300_k_w_per_m_k": 0.725, "along_x_y_and_z_at_300_k_w_per_m_k": [0.811, 0.62, 0.744], "by_temperature_w_per_m_k": {"100 K": 0.365, "150 K": 0.496, "200 K": 0.593, "250 K": 0.667, "300 K": 0.725, "400 K": 0.812, "500 K": 0.873, "600 K": 0.917}}, "dielectric_response": {"method": "Perturbation theory in r²SCAN+rVV10 by our DFT code, on a shifted 2×2×2 mesh, with the ions' part from the harmonic modes at Γ. One soft mode can dominate that part in a cell.", "known_error": "These weren't themselves checked against measurements. In 356 oxide cells both constants were a median 2% above those of a method in VASP, whose static constant erred by about 25% against measured oxides. That one was 1.6 to 1.8 times too high for five of nine films with much La or Zr, and only 0.4 to 0.6 of the four highest measured constants, those of Nb₂O₅, SrTa₂O₆, LaLuO₃ and a bismuth borate.", "electronic_dielectric_constant": 2.12, "static_dielectric_constant": 3.54, "mean_born_charges_e": {"B": 2.23, "O": -1.58, "Si": 3.32}}, "run_times": ["r²SCAN+rVV10 relaxation, perturbation theory with a field and Allen–Feldman sums in our DFT code (101 atoms): 292 s on 16 vCPUs (AMD EPYC)."]}